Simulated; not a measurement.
{"formula": "Ti3Au2Zn4", "space_group": "C2/m", "property": "Mössbauer parameters", "of": {"nucleus": "197Au"}, "method": {"name": "r²SCAN", "program": "dft", "known_error": "Those of linear gold(I) were 11 to 38% too small, and those of square-planar gold(III) up to 1.9 mm/s off, most of all where the measured one is near zero. These runs use the DFT code's usual PAW data, as the ground state did."}, "notes": ["The hyperfine field rests on the calculated magnetic order, leaves out its orbital and dipolar parts, which can be as large, and isn't given as a value. It has hardly been tested at this nucleus, and may be several times off.", "Spin–orbit coupling is left out, which can move the gradients at and beside Au. In our tests it moved some heavy elements' by next to nothing, and Bi's in Bi₂Se₃ by over half.", "The gradients are those of the magnetic state, whose order, uneven filling of the orbitals or slight distortion can give a site a gradient or an asymmetry that the structure's symmetry forbids.", "The line was fitted to shifts from −1.47 to +2.45 mm/s, so one outside that range may be further off.", "The remaining notes are on the crystal's structure and ground state.", "r²SCAN can give a metal moments that are too large, or that the real one lacks, and can choose the wrong order."], "caution": "The crystal's structure or ground state is in some doubt; see the notes after the results.", "values": {"sites": {"Au": {"isomer_shift_mm_per_s": null, "quadrupole_splitting_mm_per_s": 2.24, "Vzz_1e21_V_per_m2": 21.1, "asymmetry": 0.11, "Vzz_axis": "towards a neighbouring Zn", "contact_hyperfine_field_T": null}}}, "structure": {"cell": {"a": 9.452, "b": 4.355, "c": 8.082, "beta": 121.95}, "sites": [["Ti", "2a", 0, 0, 0], ["Ti", "4i", 0.3334, 0, 0.3333], ["Au", "4i", 0.3894, 0, 0.7253], ["Zn", "4i", 0.0598, 0, 0.3986], ["Zn", "4i", 0.2819, 0, 0.9567]], "relaxed_in": "r²SCAN", "starting_structure": "a calculated one from the Alexandria database"}, "ground_state": {"method": "r²SCAN", "program": "dft", "energy_above_hull_meV_per_atom": 23, "magnetic_order": "antiferromagnetic", "kind_of_order_is_decided_in_this_method": false}, "notes_on_the_results": {"notes": ["The parameters are for atoms at rest. Velocities are for the γ ray of 77.3 keV. The splitting has the sign of eQVzz, for the ground level's tabulated quadrupole moment Q of +547 mb (Stone, IAEA, INDC(NDS)-0833, 2021).", "At Au the isomer shift comes out as +4.57 mm/s.", "At Au the calculation gives a contact hyperfine field of size 9.2 T.", "By Löwdin's projections in the DFT code, Au's d orbitals hold 9.62 electrons, and dxy + dx²−y² − (dxz + dyz)/2 − dz² is −0.05, with z along the axis of Vzz. These counts move charge from anions to cations, so they compare only between sites with like neighbours, and to about 0.03 electron. A positive imbalance makes Vzz more positive, but uneven p orbitals, which aren't counted, often outweigh it.", "The isomer shift is against a source in Pt, from the density at the nucleus by a straight line that is fitted to the measured shifts of 12 sites. It misses those by nearly a fifth of their range, so the shift isn't given as a value.", "The remaining notes are on the crystal's structure and ground state.", "The magnetic order is undecided, since the lowest states are too close to rank with confidence."]}, "run_times": {"this_property": ["r²SCAN single point with electric field gradients (18 atoms, 756 k-points, spin-polarised): 4.1 min on 16 vCPUs (Intel Xeon).", "r²SCAN single point with electric field gradients on a coarser k-mesh as a check (18 atoms, 360 k-points, spin-polarised): 3.0 min on 16 vCPUs (Intel Xeon).", "r²SCAN single point (18 atoms, 324 k-points, spin-polarised): 2.5 min on 16 vCPUs (AMD EPYC).", "Together these used 2.6 vCPU-hours."]}}